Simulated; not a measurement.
{"formula": "SrSbO2F", "space_group": "P2_1/m", "property": "orbital make-up of the electronic states", "method": {"name": "r²SCAN, with Löwdin's projections of the states", "program": "our DFT code", "known_error": "In our tests on 61 crystals, our DFT code and VASP agreed within 0.05 eV on a centre and 1 point on a share nine times in ten, but another choice of orbitals often changes a share by 10 to 60% of itself, and typically moves a centre by 0.1 eV, or by 0.3 for an early metal's d and 0.7 for a metal's p."}, "notes": ["Our DFT code projects the states on free atoms' orbitals, made orthogonal by Löwdin's method, and our own script averages over energy, so counts and shares are approximate.", "A shell's centre is the mean energy of the middle 80% of its filled states, over all its element's atoms, and its marks are the means around their 10% and 90% points. Its count includes its share of the bonds, so a formally empty shell has one too.", "What a shell has below the lowest energy that is counted, as in the 2s bands of N, O and F, is left out, so its count can be short.", "Energies are from the valence-band top, and states are counted down to −12 eV, or −17 for Sb 5s. A shell may have gaps between its marks, so its centre is a mean and needn't be a level. Weight in a distant band can pull a mark far out, and the centre too.", "The shares of the highest filled and the lowest empty state are means over any states that are degenerate with them. Those within 0.3 eV can differ, since a flatter band nearby can outweigh that state.", "The rest of the states lies in shells that aren't named, such as most elements' outer s, or in no orbital, as between the atoms. Most metals' empty p shells aren't projected on, so their neighbours' counts and shares take in part of that weight.", "The empty d shell of Sr is projected on for the shares, and not for the counts.", "The d shell of Sr is wide enough to take in part of the neighbours' states, so its weight in the filled states can be too high.", "These states are calculated without spin–orbit coupling, which would split Sb 5p.", "The remaining notes are on the crystal's structure and ground state.", "The gap in r²SCAN is typically 20 to 30% too narrow, by our tests."], "structure": {"cell": {"a": 6.42, "b": 4.056, "c": 7.772, "beta": 111.01}, "sites": [["Sr", "2e", 0.225, 0.25, 0.4557], ["Sb", "2e", 0.1766, 0.25, 0.9367], ["O", "2e", 0.0152, 0.25, 0.6752], ["O", "2e", 0.9462, 0.25, 0.0657], ["F", "2e", 0.5643, 0.25, 0.3882]], "relaxed_in": "r²SCAN", "starting_structure": "a calculated one from the Alexandria database"}, "values": {"filled_shells": {"Sb 5s": {"electrons_per_atom": 1.5, "centre_eV": -6.43, "lower_mark_eV": -9.2, "upper_mark_eV": -0.8}, "Sb 5p": {"electrons_per_atom": 1.6, "centre_eV": -3.42, "lower_mark_eV": -5.7, "upper_mark_eV": -0.8}, "O 2p": {"electrons_per_atom": 5.1, "centre_eV": -2.96, "lower_mark_eV": -6.4, "upper_mark_eV": -1.3}, "F 2p": {"electrons_per_atom": 5.8, "centre_eV": -3.5, "lower_mark_eV": -3.9, "upper_mark_eV": -3.0}}, "shares_within_0.3_eV_of_the_valence_band_top_percent": {"O 2p": 49, "Sb 5s": 23, "Sb 5p": 22, "Sr 4d": 2, "F 2p": 1, "the rest": 3}, "shares_within_0.3_eV_of_the_conduction_band_bottom_percent": {"Sb 5p": 58, "O 2p": 11, "Sr 4d": 6, "F 2p": 1, "Sb 5s": 1, "the rest": 23}, "shares_of_the_highest_filled_state_percent": {"O 2p": 50, "Sb 5s": 24, "Sb 5p": 20, "F 2p": 2, "Sr 4d": 1, "the rest": 4}, "shares_of_the_lowest_empty_state_percent": {"Sb 5p": 57, "O 2p": 11, "Sr 4d": 9, "F 2p": 1, "the rest": 22}}, "ground_state": {"method": "r²SCAN", "program": "our DFT code", "energy_above_hull_meV_per_atom": 59, "magnetic_order": "none"}, "run_times": {"this_property": ["Our DFT code, r²SCAN single point with density of states, 2 runs (10 atoms, 120 k-points, 1,120-point k-mesh for the density of states): 22 to 25 s each on 16 vCPUs (AMD EPYC).", "Of these, the runs added for the analysis of the shells (methods run: r²SCAN) used 5.9 vCPU-minutes.", "Of these, the runs added for the analysis of the band edges (methods run: r²SCAN) used 6.7 vCPU-minutes.", "A calculation may also rest on runs that weren't added for it."]}}